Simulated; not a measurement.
{"material": "amorphous SiO₂/largely crystalline HfO₂ with an oxide layer of 75% Ta and 25% In", "family": "dipole layers between amorphous silica and largely crystalline hafnia", "design": {"dopant": "In", "codopant": "Ta", "share": 75}, "added_cations_1e14_per_cm2": {"In": 1.81, "Ta": 5.44}, "method": "Learned potentials made this structure. NEP89 quenched the two films, and PET-MAD relaxed them, and then, with every mass set to 25 u, melted the middle of the stack at 5000 K, held it at 3200 K for 4.5 ps, cooled it to 1400 K in 9 ps and then to 100 K, and relaxed it. r²SCAN at 500 eV (PAW, Γ point, dipole correction) then relaxed it for up to 12 steps, towards 0.12 eV/Å. Atoms tagged 0 stayed where the potentials put them, and those tagged 2 moved as one body. The undoped stacks' and crystalline oxides' values were calculated beforehand in the DFT code, with the same PAW files. A threshold shift is the vacuum step of a blank, which is the same stack with a layer of HfO₂, less this stack's.", "check_against_measurements": "This method missed its check: for six elements, differences between mean shifts were 0.32 V off, where 0.25 was allowed and predicting no change gives 0.44. That supports a large change's direction, and not its size. The other quantities are unchecked. No measured shift was compared for In.", "limits": "There is no silicon channel, gate metal or fixed charge, and the layer was put at the interface by hand. The potentials have no explicit long-range electrostatics. PET-MAD's energies favour large dipoles more than r²SCAN's do, so it probably exaggerates differences between layers. The slab's free faces can set its gap. The melt's height is fixed by an assumed volume for each oxide, which the added thickness mostly repeats.", "note": "This is one small glass. Its step scatters from glass to glass by 0.6 to 1.2 V, depending on the layer, so only the mean of many is a prediction. A state's shares are as the DFT code divides it among the atoms, and another division would give other shares.", "zero_of_the_shifts": "The blank only adds HfO₂ to HfO₂, which should shift nothing, yet its vacuum step lies 0.26 ± 0.05 V from that of the stack with no layer, for an unknown cause. So the zero of these shifts is unsure by about that much, and those from the blank were mostly more negative than the measured ones. This layer's mean shift is negative from the blank and positive from the stack with no layer, so the calculation doesn't show which way it moves a threshold.", "threshold_shift_of_all_cells_V": {"mean": -0.148, "standard_error": 0.063, "cells": 125, "mean_from_the_stack_with_no_layer": 0.108}, "r2SCAN": {"vacuum_step_hafnia_less_silica_eV": -1.79, "slab_gap_eV": 3.676, "highest_filled_state_shares": {"O": 0.96, "Si": 0.0, "Hf": 0.04, "Ta": 0.0, "In": 0.0}, "lowest_empty_state_shares": {"O": 0.48, "Si": 0.04, "Hf": 0.05, "Ta": 0.22, "In": 0.21}, "threshold_shift_V": 0.699, "largest_force_left_eV_per_angstrom": 0.775, "dopants": {"In": {"effective_coordination_number": 3.73, "oxygen_bond_angstrom": 2.057, "share_of_its_oxygens_on_Si": 0.86, "share_of_its_oxygens_on_Hf": 0.14}, "Ta": {"effective_coordination_number": 5.06, "oxygen_bond_angstrom": 1.937, "share_of_its_oxygens_on_Si": 0.16, "share_of_its_oxygens_on_Hf": 0.68}}, "Si_O_Si_bridges": 42, "oxygens_on_one_Si": 12, "O_O_bonds": 0}, "structure_from_the_learned_potentials": {"cell_angstrom": [10.5, 10.5, 30.0], "elements": "O O O Si O O Si Si O O O O O O Si O O Si Si O O O Si O O Si Si Si Si O O O Si Si O O O O O O O O O Si O Si O O O O O O Si Si Si O Si O Si O Si O O Si O Si Si O O O O O O O Hf Hf O O O Hf O O O Hf O Hf Hf O O O O Hf O Hf O O Hf O Hf O Hf O O Hf O Hf O O O O O O Hf O O O O Hf Hf Hf O O O O O Hf O Hf O O O Hf Hf Hf O O Hf O Hf O O O O O O O Ta O O O In Ta O O O O O Ta In O O O Ta O Ta O O O O Ta", "tags": "01010100010011000111100111110000001010000111001100110011100000001111001121211112211112222111111121111222212212222111221122211112121121122122112111111111111111111111111111", "positions_angstrom": [[1.491, 1.993, 8.976], [2.75, 3.683, 10.679], [9.067, 2.102, 5.47], [6.487, 9.664, 15.892], [9.126, 8.83, 7.628], [4.68, 4.425, 12.362], [10.117, 4.784, 8.352], [3.852, 3.66, 6.639], [1.049, 8.034, 7.695], [5.215, 8.588, 10.196], [8.272, 7.332, 5.627], [5.706, 0.946, 8.197], [7.228, 2.106, 10.016], [0.327, 10.163, 9.112], [5.2, 6.271, 7.254], [8.322, 10.027, 5.432], [3.523, 3.583, 8.199], [0.562, 1.047, 9.895], [3.326, 3.58, 12.203], [9.871, 6.181, 12.016], [8.715, 8.475, 12.326], [2.605, 4.09, 5.727], [10.39, 8.672, 8.63], [1.37, 0.784, 11.292], [7.795, 6.206, 10.361], [8.417, 2.339, 11.085], [7.59, 7.937, 13.461], [8.949, 5.296, 10.976], [1.323, 4.971, 6.101], [8.034, 4.657, 5.824], [4.728, 7.453, 6.248], [4.507, 6.543, 8.701], [7.152, 0.854, 8.948], [3.943, 8.838, 6.544], [2.863, 7.684, 10.57], [4.949, 4.838, 6.549], [10.087, 4.788, 9.922], [9.481, 3.463, 7.648], [6.614, 1.457, 5.751], [8.233, 0.871, 7.729], [0.058, 4.29, 5.362], [7.534, 10.044, 9.811], [2.246, 4.184, 13.264], [4.022, 7.945, 9.396], [1.112, 4.947, 7.729], [1.286, 8.006, 6.082], [9.748, 1.857, 10.313], [3.649, 1.326, 10.078], [4.82, 10.1, 6.117], [6.773, 6.34, 7.515], [8.422, 3.888, 11.601], [10.021, 7.938, 10.047], [9.26, 3.594, 6.031], [5.319, 1.043, 6.607], [2.91, 2.673, 9.411], [2.667, 0.192, 17.057], [2.995, 0.81, 11.505], [9.29, 6.03, 7.712], [9.034, 8.709, 6.003], [0.013, 8.662, 5.354], [8.076, 6.075, 6.631], [2.578, 8.879, 5.693], [1.52, 6.485, 5.604], [8.101, 0.973, 6.106], [6.398, 7.364, 12.535], [2.595, 8.321, 12.053], [10.079, 7.75, 11.677], [0.963, 8.326, 12.281], [3.565, 8.89, 8.123], [4.25, 2.17, 6.211], [5.902, 8.519, 16.868], [8.388, 1.483, 12.492], [6.91, 5.453, 23.94], [8.084, 3.991, 20.994], [4.198, 5.69, 24.04], [4.429, 9.184, 20.453], [0.244, 7.868, 15.649], [8.599, 7.547, 16.947], [2.582, 7.424, 17.065], [4.314, 1.788, 24.079], [8.222, 0.339, 24.082], [3.269, 9.808, 12.096], [5.532, 7.57, 19.907], [9.465, 8.882, 20.268], [8.213, 1.979, 18.591], [6.979, 7.381, 23.253], [1.416, 3.646, 22.47], [5.276, 7.403, 24.472], [10.496, 3.571, 24.059], [3.014, 6.845, 20.505], [5.022, 1.006, 18.381], [2.015, 6.951, 15.298], [8.873, 4.672, 16.523], [1.497, 0.379, 18.822], [8.247, 1.347, 21.717], [0.564, 5.49, 15.052], [9.572, 9.161, 23.875], [0.882, 3.492, 16.878], [4.564, 5.654, 19.982], [0.306, 7.329, 20.748], [9.136, 2.369, 20.222], [8.038, 8.139, 24.646], [8.325, 6.263, 22.109], [9.188, 5.19, 23.633], [5.705, 2.037, 22.646], [4.347, 1.941, 19.978], [2.728, 2.197, 22.997], [4.908, 5.477, 22.225], [0.299, 10.338, 20.576], [2.344, 5.103, 23.476], [2.993, 0.08, 24.239], [8.497, 9.094, 22.164], [6.4, 3.959, 22.491], [5.804, 5.796, 18.192], [3.211, 9.312, 22.008], [5.212, 3.722, 20.511], [10.271, 6.85, 24.119], [4.187, 9.017, 23.709], [6.972, 7.765, 18.38], [9.718, 9.504, 16.598], [4.645, 3.738, 24.554], [5.506, 0.098, 24.199], [8.033, 3.377, 23.538], [0.293, 8.926, 18.416], [6.969, 9.076, 14.41], [9.463, 5.594, 20.359], [2.92, 2.389, 18.428], [9.399, 1.882, 23.416], [7.871, 10.178, 16.532], [0.22, 0.433, 24.027], [5.41, 5.853, 15.3], [9.43, 2.681, 17.233], [6.842, 0.197, 22.573], [1.791, 7.5, 18.93], [0.357, 2.504, 14.203], [2.891, 7.431, 23.935], [1.701, 0.301, 22.506], [0.524, 2.154, 19.219], [1.308, 6.908, 22.728], [5.812, 8.852, 22.306], [0.222, 2.079, 21.89], [0.098, 5.188, 22.084], [0.85, 8.877, 22.842], [2.111, 3.969, 20.606], [5.068, 3.234, 16.74], [5.331, 0.311, 15.698], [9.363, 1.412, 14.121], [5.452, 0.362, 20.811], [2.705, 0.968, 20.633], [2.949, 5.125, 15.741], [7.141, 8.134, 10.381], [4.091, 1.318, 16.761], [8.496, 6.969, 19.486], [7.843, 9.355, 19.24], [9.86, 10.231, 14.637], [9.801, 4.048, 19.103], [3.46, 1.965, 12.55], [4.692, 4.998, 16.809], [4.952, 6.143, 13.331], [3.4, 4.95, 18.432], [8.282, 6.712, 14.295], [3.112, 7.432, 13.4], [9.363, 6.261, 15.768], [2.876, 9.251, 19.232], [1.729, 3.648, 15.036], [10.429, 0.774, 17.218], [0.898, 5.718, 18.721], [8.46, 2.169, 15.507], [2.983, 2.39, 15.439], [1.529, 3.862, 18.782]]}, "structure_after_r2SCAN": {"cell_angstrom": [10.5, 10.5, 30.0], "elements": "O O O Si O O Si Si O O O O O O Si O O Si Si O O O Si O O Si Si Si Si O O O Si Si O O O O O O O O O Si O Si O O O O O O Si Si Si O Si O Si O Si O O Si O Si Si O O O O O O O Hf Hf O O O Hf O O O Hf O Hf Hf O O O O Hf O Hf O O Hf O Hf O Hf O O Hf O Hf O O O O O O Hf O O O O Hf Hf Hf O O O O O Hf O Hf O O O Hf Hf Hf O O Hf O Hf O O O O O O O Ta O O O In Ta O O O O O Ta In O O O Ta O Ta O O O O Ta", "tags": "01010100010011000111100111110000001010000111001100110011100000001111001121211112211112222111111121111222212212222111221122211112121121122122112111111111111111111111111111", "positions_angstrom": [[1.491, 1.993, 8.976], [2.772, 3.751, 10.622], [9.067, 2.102, 5.47], [6.628, 9.893, 15.748], [9.126, 8.83, 7.628], [4.861, 4.469, 12.179], [10.117, 4.784, 8.352], [3.852, 3.66, 6.639], [1.049, 8.034, 7.695], [5.234, 8.607, 10.158], [8.272, 7.332, 5.627], [5.706, 0.946, 8.197], [7.212, 2.135, 9.986], [0.333, 10.155, 9.149], [5.2, 6.271, 7.254], [8.322, 10.027, 5.432], [3.523, 3.583, 8.199], [0.553, 1.063, 9.894], [3.456, 3.69, 12.09], [9.904, 6.216, 12.01], [8.781, 8.555, 12.254], [2.605, 4.09, 5.727], [10.39, 8.672, 8.63], [1.356, 0.877, 11.314], [7.818, 6.224, 10.357], [8.415, 2.382, 11.03], [7.622, 8.081, 13.364], [8.983, 5.33, 10.968], [1.323, 4.971, 6.101], [8.034, 4.657, 5.824], [4.728, 7.453, 6.248], [4.507, 6.543, 8.701], [7.152, 0.854, 8.948], [3.943, 8.838, 6.544], [2.872, 7.734, 10.536], [4.949, 4.838, 6.549], [10.116, 4.81, 9.92], [9.481, 3.463, 7.648], [6.614, 1.457, 5.751], [8.233, 0.871, 7.729], [0.058, 4.29, 5.362], [7.548, 10.064, 9.82], [2.491, 4.487, 13.129], [4.037, 7.957, 9.376], [1.112, 4.947, 7.729], [1.286, 8.006, 6.082], [9.735, 1.893, 10.246], [3.649, 1.37, 10.074], [4.82, 10.1, 6.117], [6.773, 6.34, 7.515], [8.447, 3.92, 11.573], [10.054, 7.909, 10.023], [9.26, 3.594, 6.031], [5.319, 1.043, 6.607], [2.899, 2.694, 9.395], [2.802, 0.525, 16.838], [2.991, 0.904, 11.507], [9.29, 6.03, 7.712], [9.034, 8.709, 6.003], [0.013, 8.662, 5.354], [8.076, 6.075, 6.631], [2.578, 8.879, 5.693], [1.52, 6.485, 5.604], [8.101, 0.973, 6.106], [6.423, 7.512, 12.45], [2.634, 8.404, 12.0], [10.123, 7.781, 11.65], [1.007, 8.37, 12.247], [3.565, 8.89, 8.123], [4.25, 2.17, 6.211], [6.035, 8.737, 16.7], [8.426, 1.538, 12.432], [7.349, 5.864, 23.717], [8.492, 4.288, 20.783], [4.637, 6.102, 23.817], [4.744, 9.82, 20.046], [0.321, 8.063, 15.392], [8.73, 7.793, 16.745], [2.587, 7.731, 16.925], [4.754, 2.199, 23.856], [8.661, 0.75, 23.859], [3.278, 9.9, 12.065], [5.491, 7.933, 19.647], [9.508, 9.162, 19.967], [8.547, 2.194, 18.422], [7.419, 7.792, 23.031], [1.855, 4.058, 22.248], [5.716, 7.814, 24.25], [10.935, 3.982, 23.836], [3.022, 6.989, 20.577], [4.967, 0.988, 18.398], [2.138, 7.16, 15.174], [9.046, 4.902, 16.409], [1.542, 0.498, 18.501], [8.659, 1.776, 21.57], [0.716, 5.688, 14.923], [10.012, 9.572, 23.652], [1.118, 3.759, 16.694], [4.693, 6.001, 19.897], [0.481, 7.776, 20.502], [9.634, 2.477, 19.988], [8.478, 8.55, 24.424], [8.764, 6.674, 21.886], [9.628, 5.601, 23.411], [6.144, 2.448, 22.424], [4.479, 2.386, 19.833], [3.168, 2.608, 22.775], [5.348, 5.889, 22.002], [-0.044, 10.953, 20.004], [2.783, 5.514, 23.254], [3.432, 0.491, 24.016], [8.936, 9.505, 21.942], [6.839, 4.37, 22.269], [6.015, 6.026, 18.05], [3.682, 9.754, 21.75], [5.468, 4.112, 20.297], [10.711, 7.261, 23.897], [4.627, 9.428, 23.486], [7.06, 7.905, 18.196], [9.861, 9.705, 16.338], [5.085, 4.149, 24.331], [5.945, 0.509, 23.977], [8.472, 3.789, 23.315], [0.41, 9.126, 18.177], [7.062, 9.281, 14.268], [9.76, 5.858, 20.12], [3.371, 2.899, 18.122], [9.839, 2.293, 23.193], [8.03, 10.399, 16.358], [0.66, 0.844, 23.804], [5.594, 6.052, 15.15], [9.653, 2.955, 17.027], [7.281, 0.609, 22.351], [1.95, 7.759, 18.877], [0.595, 2.742, 14.006], [3.33, 7.842, 23.712], [2.141, 0.712, 22.283], [0.988, 2.412, 18.889], [1.747, 7.319, 22.505], [6.252, 9.263, 22.083], [0.707, 2.425, 21.683], [0.528, 5.565, 21.81], [1.289, 9.288, 22.62], [2.608, 4.127, 20.344], [5.383, 3.476, 16.593], [5.512, 0.584, 15.623], [9.586, 1.638, 13.925], [5.732, 0.916, 20.699], [2.901, 1.238, 20.38], [3.138, 5.379, 15.627], [7.157, 8.144, 10.332], [4.266, 1.613, 16.666], [8.666, 7.15, 19.221], [7.725, 9.527, 19.178], [10.064, 10.453, 14.428], [10.167, 4.21, 18.93], [3.474, 2.09, 12.514], [4.906, 5.227, 16.673], [5.023, 6.188, 13.188], [3.555, 5.452, 18.25], [8.296, 6.84, 14.186], [3.233, 7.542, 13.308], [9.485, 6.485, 15.591], [2.928, 9.522, 19.127], [1.928, 3.887, 14.86], [10.609, 0.965, 16.975], [1.04, 5.978, 18.672], [8.696, 2.388, 15.318], [3.213, 2.661, 15.284], [1.812, 4.163, 18.56]]}, "run_times": ["melt and quench of 2 cells with the learned potential PET-MAD, 64 runs (170 atoms): 2,376 to 5,275 s each on 4 vCPUs (AMD EPYC, Intel Xeon).", "r²SCAN relaxation, 128 runs (170 atoms): 103 to 959 s each on 16 vCPUs (AMD EPYC, Intel Xeon).", "HSE06 single point, 4 runs (170 atoms): 453 to 756 s each on 16 vCPUs (AMD EPYC, Intel Xeon)."]}